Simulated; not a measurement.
{"material": "amorphous La₀.₇Mg₀.₃O₁.₃₅ on GaN", "family": "amorphous insulators on GaN and silicon carbide", "design": {"channel": "GaN", "host": "La", "guest": "Mg", "share": 0.3, "nitrogen": 0}, "what": "one periodic stack of amorphous La₀.₇Mg₀.₃O₁.₃₅ and GaN(0001), with two interfaces", "formula": "Ga120La30Mg13H18N120O67", "method": "Quenched from the melt with the learned potential PET-MAD, and partly relaxed in r²SCAN with the channel's inner planes held. The barriers use this stack's line-up, HSE06 edges for the channel, and dielectric-dependent PBE0 edges for the vibrating glass. The channel is two mirrored halves, whose backs are capped with hydrogen and face each other across a gap.", "check_against_measurements": {"summary": "Barriers for holes were compared with 18 photoemission values from three groups, mostly of simple oxides on GaN. A change of insulator within one group's values was 0.63 eV off, against 1.03 eV for predicting no change, but among the metal oxides alone it was hardly better than predicting no change. Barriers for electrons failed the same check (1.6 eV off, no better than no change), and oxynitrides, the interface's own dipole and the other properties are unchecked.", "properties": {"barrier for holes": {"bar": "missed, with an error in a change of 0.63 eV, where 0.5 was allowed and predicting no change gives 1.03", "least_change_taken_as_resolved": "0.65 eV"}}, "failed": {"barrier for electrons": "an error in a change of 1.63 eV, against a bar of 0.50 and 1.60 for predicting no change"}}, "known_limit": "Against 12 measured cases on GaN and SiC, ten of this method's conduction edges were within about 0.8 eV, as often high as low. MgO's was about 3 eV too low, and that of an oxide of Al and Ti 1.5 eV too high. So a change in the barrier for electrons between insulators was no better than predicting none.", "caveats": ["By our own rule, a cell is partly crystallised if its cations' strongest Bragg peak is over half a perfect crystal's. Glassy ones have 0.15 to 0.4 of it, and some lie between.", "The hybrid's gaps of these glasses can miss those of real films by about 2 eV either way. Silica's is 9.9 eV against a measured 8.9 (Afanas'ev and Stesmans, 2000), and MgO's barriers on GaN are 2.3 eV for holes and 0.1 for electrons, against a measured 1.2 and 2.8 (Supardan and colleagues, 2019)."], "against_photoemission": "This very pair wasn't compared. In the check's La₂O₃ on GaN, the barrier for holes is 0.97 eV below one group's measured value. This design may miss by another amount.", "quench_ps": 13.8, "partly_crystallised": false, "strongest_bragg_peak_of_the_cations": 0.284, "barriers_ev": {"electrons": 1.056, "holes": 0.98}, "r2scan_gap_at_one_k_point_ev": 2.368, "largest_force_left_ev_angstrom": 0.065, "structure_from_learned_potential": {"lattice_angstrom": [[9.567, 5.524, 0.0], [-9.567, 5.524, 0.0], [0.0, 0.0, 47.358]], "sites_fractional": [["Ga", 0.0039, 0.496, 0.5939], ["Ga", 0.1659, 0.8275, 0.5923], ["Ga", 0.0013, 0.9983, 0.5918], ["Ga", 0.1661, 0.3277, 0.5905], ["Ga", 0.33, 0.6605, 0.5909], ["Ga", 0.3274, 0.158, 0.5909], ["Ga", 0.4966, 0.4959, 0.5931], ["Ga", 0.6707, 0.8326, 0.5915], ["Ga", 0.4967, 0.9949, 0.5919], ["Ga", 0.6652, 0.3309, 0.5923], ["Ga", 0.832, 0.6639, 0.5931], ["Ga", 0.8351, 0.1683, 0.5932], ["N", 0.164, 0.6618, 0.5783], ["N", 0.332, 0.9941, 0.5782], ["N", 0.1647, 0.1614, 0.5775], ["N", 0.3337, 0.4957, 0.578], ["N", 0.5011, 0.8303, 0.579], ["N", 0.4981, 0.3291, 0.5793], ["N", 0.6656, 0.6625, 0.5794], ["N", 0.8349, 0.0011, 0.579], ["N", 0.665, 0.164, 0.5796], ["N", 0.8343, 0.4972, 0.5804], ["N", 0.9977, 0.8293, 0.5791], ["N", 0.9992, 0.3306, 0.5785], ["Ga", 0.1658, 0.6658, 0.5374], ["Ga", 0.3331, 0.999, 0.5373], ["Ga", 0.1663, 0.1659, 0.5368], ["Ga", 0.3338, 0.4995, 0.5372], ["Ga", 0.5002, 0.833, 0.5376], ["Ga", 0.4999, 0.3331, 0.5378], ["Ga", 0.6666, 0.6658, 0.5378], ["Ga", 0.8339, 0.0007, 0.5376], ["Ga", 0.6667, 0.1664, 0.5379], ["Ga", 0.8341, 0.4999, 0.5383], ["Ga", 0.9997, 0.8328, 0.5378], ["Ga", 0.9996, 0.3333, 0.5375], ["N", 0.0, 0.5, 0.5241], ["N", 0.1667, 0.8333, 0.5241], ["N", 0.0, 0.0, 0.5241], ["N", 0.1667, 0.3333, 0.5241], ["N", 0.3333, 0.6667, 0.5241], ["N", 0.3333, 0.1667, 0.5241], ["N", 0.5, 0.5, 0.5241], ["N", 0.6667, 0.8333, 0.5241], ["N", 0.5, 0.0, 0.5241], ["N", 0.6667, 0.3333, 0.5241], ["N", 0.8333, 0.6667, 0.5241], ["N", 0.8333, 0.1667, 0.5241], ["Ga", 0.0, 0.5, 0.4828], ["Ga", 0.1667, 0.8333, 0.4828], ["Ga", 0.0, 0.0, 0.4828], ["Ga", 0.1667, 0.3333, 0.4828], ["Ga", 0.3333, 0.6667, 0.4828], ["Ga", 0.3333, 0.1667, 0.4828], ["Ga", 0.5, 0.5, 0.4828], ["Ga", 0.6667, 0.8333, 0.4828], ["Ga", 0.5, 0.0, 0.4828], ["Ga", 0.6667, 0.3333, 0.4828], ["Ga", 0.8333, 0.6667, 0.4828], ["Ga", 0.8333, 0.1667, 0.4828], ["N", 0.1667, 0.6667, 0.4693], ["N", 0.3333, 1.0, 0.4693], ["N", 0.1667, 0.1667, 0.4693], ["N", 0.3333, 0.5, 0.4693], ["N", 0.5, 0.8333, 0.4693], ["N", 0.5, 0.3333, 0.4693], ["N", 0.6667, 0.6667, 0.4693], ["N", 0.8333, 1.0, 0.4693], ["N", 0.6667, 0.1667, 0.4693], ["N", 0.8333, 0.5, 0.4693], ["N", 0.0, 0.8333, 0.4693], ["N", 1.0, 0.3333, 0.4693], ["Ga", 0.1667, 0.6667, 0.4279], ["Ga", 0.3333, 1.0, 0.4279], ["Ga", 0.1667, 0.1667, 0.4279], ["Ga", 0.3333, 0.5, 0.4279], ["Ga", 0.5, 0.8333, 0.4279], ["Ga", 0.5, 0.3333, 0.4279], ["Ga", 0.6667, 0.6667, 0.4279], ["Ga", 0.8333, 1.0, 0.4279], ["Ga", 0.6667, 0.1667, 0.4279], ["Ga", 0.8333, 0.5, 0.4279], ["Ga", 0.0, 0.8333, 0.4279], ["Ga", 1.0, 0.3333, 0.4279], ["N", 0.0, 0.5, 0.4144], ["N", 0.1667, 0.8333, 0.4144], ["N", 0.0, 0.0, 0.4144], ["N", 0.1667, 0.3333, 0.4144], ["N", 0.3333, 0.6667, 0.4144], ["N", 0.3333, 0.1667, 0.4144], ["N", 0.5, 0.5, 0.4144], ["N", 0.6667, 0.8333, 0.4144], ["N", 0.5, 0.0, 0.4144], ["N", 0.6667, 0.3333, 0.4144], ["N", 0.8333, 0.6667, 0.4144], ["N", 0.8333, 0.1667, 0.4144], ["Ga", 0.0, 0.5, 0.3731], ["Ga", 0.1667, 0.8333, 0.3731], ["Ga", 0.0, 0.0, 0.3731], ["Ga", 0.1667, 0.3333, 0.3731], ["Ga", 0.3333, 0.6667, 0.3731], ["Ga", 0.3333, 0.1667, 0.3731], ["Ga", 0.5, 0.5, 0.3731], ["Ga", 0.6667, 0.8333, 0.3731], ["Ga", 0.5, 0.0, 0.3731], ["Ga", 0.6667, 0.3333, 0.3731], ["Ga", 0.8333, 0.6667, 0.3731], ["Ga", 0.8333, 0.1667, 0.3731], ["N", 0.1667, 0.6667, 0.3596], ["N", 0.3333, 1.0, 0.3596], ["N", 0.1667, 0.1667, 0.3596], ["N", 0.3333, 0.5, 0.3596], ["N", 0.5, 0.8333, 0.3596], ["N", 0.5, 0.3333, 0.3596], ["N", 0.6667, 0.6667, 0.3596], ["N", 0.8333, 1.0, 0.3596], ["N", 0.6667, 0.1667, 0.3596], ["N", 0.8333, 0.5, 0.3596], ["N", 0.0, 0.8333, 0.3596], ["N", 1.0, 0.3333, 0.3596], ["H", 0.3333, 1.0, 0.338], ["H", 0.1667, 0.1667, 0.338], ["H", 0.3333, 0.5, 0.338], ["H", 0.5, 0.8333, 0.338], ["H", 0.6667, 0.6667, 0.338], ["H", 0.6667, 0.1667, 0.338], ["H", 0.8333, 0.5, 0.338], ["H", 0.0, 0.8333, 0.338], ["H", 1.0, 0.3333, 0.338], ["Ga", 0.9967, 0.4981, 0.9999], ["Ga", 0.1689, 0.8347, 0.9994], ["Ga", 0.9904, 0.0009, 0.0006], ["Ga", 0.1697, 0.3327, 0.0002], ["Ga", 0.3302, 0.6663, 0.9956], ["Ga", 0.3242, 0.157, 0.0023], ["Ga", 0.5035, 0.5124, 0.9988], ["Ga", 0.666, 0.8349, 0.0079], ["Ga", 0.5126, 0.0081, 0.9977], ["Ga", 0.6565, 0.3402, 0.9989], ["Ga", 0.8428, 0.6711, 0.9993], ["Ga", 0.8382, 0.1761, 0.002], ["N", 0.1656, 0.6657, 0.0123], ["N", 0.3396, 0.9968, 0.0134], ["N", 0.1594, 0.1631, 0.0146], ["N", 0.335, 0.5063, 0.0123], ["N", 0.4968, 0.8322, 0.0125], ["N", 0.4904, 0.3366, 0.0127], ["N", 0.6743, 0.6709, 0.0134], ["N", 0.8283, 0.0047, 0.0155], ["N", 0.6686, 0.1768, 0.013], ["N", 0.83, 0.5, 0.0134], ["N", 0.0042, 0.8395, 0.0133], ["N", 0.0067, 0.3388, 0.0144], ["Ga", 0.1668, 0.6663, 0.054], ["Ga", 0.3342, 0.9988, 0.0547], ["Ga", 0.1657, 0.1666, 0.0553], ["Ga", 0.3336, 0.5014, 0.054], ["Ga", 0.4966, 0.8329, 0.0549], ["Ga", 0.4991, 0.3339, 0.0545], ["Ga", 0.6677, 0.665, 0.0556], ["Ga", 0.8347, 0.0022, 0.0565], ["Ga", 0.6662, 0.1679, 0.0545], ["Ga", 0.833, 0.4994, 0.0546], ["Ga", 0.0011, 0.8342, 0.0546], ["Ga", 0.0017, 0.3349, 0.0552], ["N", 0.0, 0.5, 0.0684], ["N", 0.1667, 0.8333, 0.0684], ["N", 0.0, 0.0, 0.0684], ["N", 0.1667, 0.3333, 0.0684], ["N", 0.3333, 0.6667, 0.0684], ["N", 0.3333, 0.1667, 0.0684], ["N", 0.5, 0.5, 0.0684], ["N", 0.6667, 0.8333, 0.0684], ["N", 0.5, 0.0, 0.0684], ["N", 0.6667, 0.3333, 0.0684], ["N", 0.8333, 0.6667, 0.0684], ["N", 0.8333, 0.1667, 0.0684], ["Ga", 0.0, 0.5, 0.1097], ["Ga", 0.1667, 0.8333, 0.1097], ["Ga", 0.0, 0.0, 0.1097], ["Ga", 0.1667, 0.3333, 0.1097], ["Ga", 0.3333, 0.6667, 0.1097], ["Ga", 0.3333, 0.1667, 0.1097], ["Ga", 0.5, 0.5, 0.1097], ["Ga", 0.6667, 0.8333, 0.1097], ["Ga", 0.5, 0.0, 0.1097], ["Ga", 0.6667, 0.3333, 0.1097], ["Ga", 0.8333, 0.6667, 0.1097], ["Ga", 0.8333, 0.1667, 0.1097], ["N", 0.1667, 0.6667, 0.1232], ["N", 0.3333, 1.0, 0.1232], ["N", 0.1667, 0.1667, 0.1232], ["N", 0.3333, 0.5, 0.1232], ["N", 0.5, 0.8333, 0.1232], ["N", 0.5, 0.3333, 0.1232], ["N", 0.6667, 0.6667, 0.1232], ["N", 0.8333, 1.0, 0.1232], ["N", 0.6667, 0.1667, 0.1232], ["N", 0.8333, 0.5, 0.1232], ["N", 0.0, 0.8333, 0.1232], ["N", 1.0, 0.3333, 0.1232], ["Ga", 0.1667, 0.6667, 0.1645], ["Ga", 0.3333, 1.0, 0.1645], ["Ga", 0.1667, 0.1667, 0.1645], ["Ga", 0.3333, 0.5, 0.1645], ["Ga", 0.5, 0.8333, 0.1645], ["Ga", 0.5, 0.3333, 0.1645], ["Ga", 0.6667, 0.6667, 0.1645], ["Ga", 0.8333, 1.0, 0.1645], ["Ga", 0.6667, 0.1667, 0.1645], ["Ga", 0.8333, 0.5, 0.1645], ["Ga", 0.0, 0.8333, 0.1645], ["Ga", 1.0, 0.3333, 0.1645], ["N", 0.0, 0.5, 0.178], ["N", 0.1667, 0.8333, 0.178], ["N", 0.0, 0.0, 0.178], ["N", 0.1667, 0.3333, 0.178], ["N", 0.3333, 0.6667, 0.178], ["N", 0.3333, 0.1667, 0.178], ["N", 0.5, 0.5, 0.178], ["N", 0.6667, 0.8333, 0.178], ["N", 0.5, 0.0, 0.178], ["N", 0.6667, 0.3333, 0.178], ["N", 0.8333, 0.6667, 0.178], ["N", 0.8333, 0.1667, 0.178], ["Ga", 0.0, 0.5, 0.2194], ["Ga", 0.1667, 0.8333, 0.2194], ["Ga", 0.0, 0.0, 0.2194], ["Ga", 0.1667, 0.3333, 0.2194], ["Ga", 0.3333, 0.6667, 0.2194], ["Ga", 0.3333, 0.1667, 0.2194], ["Ga", 0.5, 0.5, 0.2194], ["Ga", 0.6667, 0.8333, 0.2194], ["Ga", 0.5, 0.0, 0.2194], ["Ga", 0.6667, 0.3333, 0.2194], ["Ga", 0.8333, 0.6667, 0.2194], ["Ga", 0.8333, 0.1667, 0.2194], ["N", 0.1667, 0.6667, 0.2329], ["N", 0.3333, 1.0, 0.2329], ["N", 0.1667, 0.1667, 0.2329], ["N", 0.3333, 0.5, 0.2329], ["N", 0.5, 0.8333, 0.2329], ["N", 0.5, 0.3333, 0.2329], ["N", 0.6667, 0.6667, 0.2329], ["N", 0.8333, 1.0, 0.2329], ["N", 0.6667, 0.1667, 0.2329], ["N", 0.8333, 0.5, 0.2329], ["N", 0.0, 0.8333, 0.2329], ["N", 1.0, 0.3333, 0.2329], ["H", 0.3333, 1.0, 0.2544], ["H", 0.1667, 0.1667, 0.2544], ["H", 0.3333, 0.5, 0.2544], ["H", 0.5, 0.8333, 0.2544], ["H", 0.6667, 0.6667, 0.2544], ["H", 0.6667, 0.1667, 0.2544], ["H", 0.8333, 0.5, 0.2544], ["H", 0.0, 0.8333, 0.2544], ["H", 1.0, 0.3333, 0.2544], ["Mg", 0.849, 0.4977, 0.646], ["La", 0.6234, 0.3463, 0.7078], ["O", 0.7325, 0.9513, 0.7442], ["O", 0.9298, 0.9806, 0.9633], ["Mg", 0.6946, 0.465, 0.7767], ["O", 0.6779, 0.8393, 0.6311], ["La", 0.8676, 0.1456, 0.8318], ["O", 0.6881, 0.1766, 0.8558], ["O", 0.4356, 0.6985, 0.8078], ["O", 0.3487, 0.6988, 0.8656], ["La", 0.2171, 0.5071, 0.8321], ["O", 0.6384, 0.3522, 0.9594], ["O", 0.5029, 0.483, 0.6323], ["La", 0.9791, 0.7528, 0.7932], ["O", 0.7171, 0.9034, 0.8315], ["Mg", 0.0236, 0.6553, 0.9408], ["O", 0.0727, 0.3117, 0.8001], ["O", 0.8101, 0.2615, 0.9124], ["O", 0.0245, 0.3448, 0.8613], ["La", 0.9161, 0.2946, 0.6883], ["Mg", 0.4941, 0.8113, 0.6418], ["O", 0.8351, 0.6605, 0.6334], ["La", 0.0933, 0.9722, 0.9359], ["La", 0.3128, 0.9691, 0.6647], ["La", 0.3105, 0.7442, 0.7716], ["O", 0.0067, 0.4845, 0.6331], ["O", 0.3228, 0.0821, 0.7913], ["La", 0.8647, 0.8462, 0.866], ["O", 0.5023, 0.9913, 0.7595], ["O", 0.8741, 0.6782, 0.9609], ["O", 0.4963, 0.9854, 0.6319], ["O", 0.6462, 0.4108, 0.8918], ["Mg", 0.5302, 0.7608, 0.8451], ["La", 0.423, 0.6677, 0.9113], ["O", 0.6135, 0.6617, 0.865], ["O", 0.16, 0.8299, 0.6306], ["O", 0.2902, 0.1199, 0.9647], ["O", 0.312, 0.3591, 0.8339], ["La", 0.546, 0.1535, 0.8126], ["O", 0.4292, 0.1849, 0.8532], ["O", 0.768, 0.1932, 0.7932], ["O", 0.8906, 0.2337, 0.735], ["O", 0.5433, 0.0024, 0.9593], ["O", 0.5122, 0.7467, 0.6787], ["La", 0.7136, 0.6077, 0.9278], ["La", 0.8507, 0.4005, 0.8748], ["O", 0.209, 0.2165, 0.7432], ["La", 0.5069, 0.1414, 0.8929], ["O", 0.1909, 0.3258, 0.9616], ["La", 0.3261, 0.4759, 0.7226], ["La", 0.7784, 0.0178, 0.933], ["Mg", 0.6558, 0.1548, 0.6463], ["O", 0.166, 0.3237, 0.6288], ["O", 0.8226, 0.1626, 0.6324], ["Mg", 0.3557, 0.8722, 0.9466], ["La", 0.1856, 0.2133, 0.8745], ["O", 0.9631, 0.955, 0.7776], ["La", 0.9722, 0.4105, 0.7715], ["La", 0.0719, 0.3789, 0.9296], ["O", 0.3182, 0.15, 0.6295], ["La", 0.967, 0.0544, 0.734], ["O", 0.3189, 0.8727, 0.7083], ["La", 0.0594, 0.6943, 0.7169], ["La", 0.1659, 0.7663, 0.8769], ["O", 0.6628, 0.7869, 0.918], ["La", 0.1677, 0.1877, 0.6627], ["Mg", 0.4818, 0.3068, 0.6446], ["O", 0.9971, 0.9948, 0.6312], ["O", 0.5272, 0.5483, 0.9598], ["Mg", 0.0013, 0.8311, 0.6462], ["O", 0.3312, 0.6825, 0.9561], ["O", 0.1168, 0.6106, 0.8021], ["O", 0.3292, 0.6564, 0.6291], ["O", 0.883, 0.5594, 0.7571], ["O", 0.0649, 0.5713, 0.9047], ["O", 0.4589, 0.6914, 0.7447], ["La", 0.5408, 0.893, 0.7137], ["O", 0.8557, 0.4864, 0.6875], ["O", 0.5751, 0.2933, 0.7536], ["Mg", 0.8415, 0.0098, 0.6461], ["O", 0.9331, 0.0879, 0.6832], ["O", 0.2916, 0.1407, 0.9064], ["O", 0.5341, 0.4962, 0.7015], ["O", 0.1691, 0.4, 0.6837], ["Mg", 0.7827, 0.3132, 0.95], ["La", 0.6611, 0.7987, 0.7837], ["O", 0.3592, 0.8978, 0.9057], ["O", 0.6676, 0.3881, 0.8153], ["O", 0.4061, 0.2076, 0.6822], ["O", 0.9755, 0.4808, 0.9604], ["O", 0.1516, 0.834, 0.756], ["O", 0.988, 0.7516, 0.8445], ["O", 0.9746, 0.7681, 0.9058], ["O", 0.8601, 0.1997, 0.9638], ["O", 0.6645, 0.3291, 0.6332], ["O", 0.1557, 0.5568, 0.7387], ["La", 0.3397, 0.0675, 0.7448], ["O", 0.1701, 0.8248, 0.9598], ["Mg", 0.1824, 0.492, 0.6459], ["La", 0.1736, 0.1678, 0.7987], ["La", 0.5475, 0.4438, 0.8476], ["O", 0.2932, 0.4221, 0.9058], ["O", 0.6581, 0.1495, 0.6877], ["O", 0.9708, 0.0563, 0.9014], ["Mg", 0.7108, 0.1106, 0.757], ["La", 0.388, 0.3222, 0.9417], ["La", 0.6381, 0.6456, 0.6645], ["O", 0.7269, 0.6453, 0.7904], ["O", 0.0348, 0.0606, 0.8401], ["O", 0.0738, 0.879, 0.6849]]}, "structure_after_r2scan": {"lattice_angstrom": [[9.567, 5.524, 0.0], [-9.567, 5.524, 0.0], [0.0, 0.0, 47.358]], "sites_fractional": [["Ga", 0.0049, 0.4963, 0.5939], ["Ga", 0.1667, 0.8278, 0.5925], ["Ga", 0.0024, 0.9988, 0.5918], ["Ga", 0.1664, 0.3273, 0.5908], ["Ga", 0.3303, 0.6604, 0.5908], ["Ga", 0.3281, 0.1584, 0.5913], ["Ga", 0.4967, 0.4957, 0.5933], ["Ga", 0.6714, 0.8328, 0.5915], ["Ga", 0.497, 0.9951, 0.5919], ["Ga", 0.6658, 0.3315, 0.5925], ["Ga", 0.8328, 0.6647, 0.5933], ["Ga", 0.8358, 0.1687, 0.5933], ["N", 0.1647, 0.6624, 0.5783], ["N", 0.3325, 0.9945, 0.5783], ["N", 0.1658, 0.1618, 0.5775], ["N", 0.3339, 0.4954, 0.5781], ["N", 0.5016, 0.8306, 0.579], ["N", 0.4988, 0.3295, 0.5793], ["N", 0.666, 0.6626, 0.5795], ["N", 0.8357, 0.0015, 0.579], ["N", 0.6656, 0.1645, 0.5797], ["N", 0.8351, 0.4978, 0.5805], ["N", 0.9986, 0.8296, 0.5791], ["N", 0.9998, 0.3307, 0.5785], ["Ga", 0.1658, 0.666, 0.5376], ["Ga", 0.3331, 0.9991, 0.5375], ["Ga", 0.1664, 0.1661, 0.537], ["Ga", 0.3338, 0.4994, 0.5374], ["Ga", 0.5002, 0.8331, 0.5376], ["Ga", 0.4999, 0.3331, 0.5379], ["Ga", 0.6666, 0.6658, 0.538], ["Ga", 0.8341, 0.0009, 0.5378], ["Ga", 0.6667, 0.1665, 0.538], ["Ga", 0.8342, 0.5001, 0.5384], ["Ga", 0.9998, 0.8328, 0.5379], ["Ga", 0.9998, 0.3333, 0.5377], ["N", 0.0, 0.5, 0.5241], ["N", 0.1667, 0.8333, 0.5241], ["N", 0.0, 0.0, 0.5241], ["N", 0.1667, 0.3333, 0.5241], ["N", 0.3333, 0.6667, 0.5241], ["N", 0.3333, 0.1667, 0.5241], ["N", 0.5, 0.5, 0.5241], ["N", 0.6667, 0.8333, 0.5241], ["N", 0.5, 0.0, 0.5241], ["N", 0.6667, 0.3333, 0.5241], ["N", 0.8333, 0.6667, 0.5241], ["N", 0.8333, 0.1667, 0.5241], ["Ga", 0.0, 0.5, 0.4828], ["Ga", 0.1667, 0.8333, 0.4828], ["Ga", 0.0, 0.0, 0.4828], ["Ga", 0.1667, 0.3333, 0.4828], ["Ga", 0.3333, 0.6667, 0.4828], ["Ga", 0.3333, 0.1667, 0.4828], ["Ga", 0.5, 0.5, 0.4828], ["Ga", 0.6667, 0.8333, 0.4828], ["Ga", 0.5, 0.0, 0.4828], ["Ga", 0.6667, 0.3333, 0.4828], ["Ga", 0.8333, 0.6667, 0.4828], ["Ga", 0.8333, 0.1667, 0.4828], ["N", 0.1667, 0.6667, 0.4693], ["N", 0.3333, 1.0, 0.4693], ["N", 0.1667, 0.1667, 0.4693], ["N", 0.3333, 0.5, 0.4693], ["N", 0.5, 0.8333, 0.4693], ["N", 0.5, 0.3333, 0.4693], ["N", 0.6667, 0.6667, 0.4693], ["N", 0.8333, 1.0, 0.4693], ["N", 0.6667, 0.1667, 0.4693], ["N", 0.8333, 0.5, 0.4693], ["N", 0.0, 0.8333, 0.4693], ["N", 1.0, 0.3333, 0.4693], ["Ga", 0.1667, 0.6667, 0.4279], ["Ga", 0.3333, 1.0, 0.4279], ["Ga", 0.1667, 0.1667, 0.4279], ["Ga", 0.3333, 0.5, 0.4279], ["Ga", 0.5, 0.8333, 0.4279], ["Ga", 0.5, 0.3333, 0.4279], ["Ga", 0.6667, 0.6667, 0.4279], ["Ga", 0.8333, 1.0, 0.4279], ["Ga", 0.6667, 0.1667, 0.4279], ["Ga", 0.8333, 0.5, 0.4279], ["Ga", 0.0, 0.8333, 0.4279], ["Ga", 1.0, 0.3333, 0.4279], ["N", 0.0, 0.5, 0.4144], ["N", 0.1667, 0.8333, 0.4144], ["N", 0.0, 0.0, 0.4144], ["N", 0.1667, 0.3333, 0.4144], ["N", 0.3333, 0.6667, 0.4144], ["N", 0.3333, 0.1667, 0.4144], ["N", 0.5, 0.5, 0.4144], ["N", 0.6667, 0.8333, 0.4144], ["N", 0.5, 0.0, 0.4144], ["N", 0.6667, 0.3333, 0.4144], ["N", 0.8333, 0.6667, 0.4144], ["N", 0.8333, 0.1667, 0.4144], ["Ga", 0.0, 0.5, 0.3731], ["Ga", 0.1667, 0.8333, 0.3731], ["Ga", 0.0, 0.0, 0.3731], ["Ga", 0.1667, 0.3333, 0.3731], ["Ga", 0.3333, 0.6667, 0.3731], ["Ga", 0.3333, 0.1667, 0.3731], ["Ga", 0.5, 0.5, 0.3731], ["Ga", 0.6667, 0.8333, 0.3731], ["Ga", 0.5, 0.0, 0.3731], ["Ga", 0.6667, 0.3333, 0.3731], ["Ga", 0.8333, 0.6667, 0.3731], ["Ga", 0.8333, 0.1667, 0.3731], ["N", 0.1667, 0.6667, 0.3596], ["N", 0.3333, 1.0, 0.3596], ["N", 0.1667, 0.1667, 0.3596], ["N", 0.3333, 0.5, 0.3596], ["N", 0.5, 0.8333, 0.3596], ["N", 0.5, 0.3333, 0.3596], ["N", 0.6667, 0.6667, 0.3596], ["N", 0.8333, 1.0, 0.3596], ["N", 0.6667, 0.1667, 0.3596], ["N", 0.8333, 0.5, 0.3596], ["N", 0.0, 0.8333, 0.3596], ["N", 1.0, 0.3333, 0.3596], ["H", 0.3333, 1.0, 0.338], ["H", 0.1667, 0.1667, 0.338], ["H", 0.3333, 0.5, 0.338], ["H", 0.5, 0.8333, 0.338], ["H", 0.6667, 0.6667, 0.338], ["H", 0.6667, 0.1667, 0.338], ["H", 0.8333, 0.5, 0.338], ["H", 0.0, 0.8333, 0.338], ["H", 1.0, 0.3333, 0.338], ["Ga", 0.9968, 0.4983, 0.9998], ["Ga", 0.1682, 0.8346, 0.9994], ["Ga", 0.991, 0.001, 0.0003], ["Ga", 0.1701, 0.3331, 0.0001], ["Ga", 0.3305, 0.6662, 0.9957], ["Ga", 0.3244, 0.1574, 0.0021], ["Ga", 0.5036, 0.5121, 0.9987], ["Ga", 0.6665, 0.835, 0.0071], ["Ga", 0.5124, 0.0077, 0.998], ["Ga", 0.6561, 0.3393, 0.999], ["Ga", 0.8418, 0.6702, 0.9991], ["Ga", 0.838, 0.1757, 0.002], ["N", 0.1657, 0.6659, 0.0124], ["N", 0.3392, 0.997, 0.0135], ["N", 0.1596, 0.1631, 0.0146], ["N", 0.3358, 0.5065, 0.0126], ["N", 0.4971, 0.8319, 0.0128], ["N", 0.4903, 0.3363, 0.013], ["N", 0.6741, 0.6709, 0.0135], ["N", 0.829, 0.0046, 0.0154], ["N", 0.6686, 0.1763, 0.0134], ["N", 0.8301, 0.4998, 0.0135], ["N", 0.0035, 0.839, 0.0133], ["N", 0.0071, 0.3391, 0.0145], ["Ga", 0.1668, 0.6663, 0.0538], ["Ga", 0.3341, 0.9988, 0.0545], ["Ga", 0.1655, 0.1666, 0.0551], ["Ga", 0.3336, 0.5015, 0.0538], ["Ga", 0.4968, 0.8328, 0.0546], ["Ga", 0.4989, 0.3339, 0.0543], ["Ga", 0.6679, 0.6652, 0.0553], ["Ga", 0.8344, 0.002, 0.0562], ["Ga", 0.6662, 0.168, 0.0544], ["Ga", 0.833, 0.4995, 0.0544], ["Ga", 0.001, 0.8341, 0.0544], ["Ga", 0.0019, 0.3351, 0.055], ["N", 0.0, 0.5, 0.0684], ["N", 0.1667, 0.8333, 0.0684], ["N", 0.0, 0.0, 0.0684], ["N", 0.1667, 0.3333, 0.0684], ["N", 0.3333, 0.6667, 0.0684], ["N", 0.3333, 0.1667, 0.0684], ["N", 0.5, 0.5, 0.0684], ["N", 0.6667, 0.8333, 0.0684], ["N", 0.5, 0.0, 0.0684], ["N", 0.6667, 0.3333, 0.0684], ["N", 0.8333, 0.6667, 0.0684], ["N", 0.8333, 0.1667, 0.0684], ["Ga", 0.0, 0.5, 0.1097], ["Ga", 0.1667, 0.8333, 0.1097], ["Ga", 0.0, 0.0, 0.1097], ["Ga", 0.1667, 0.3333, 0.1097], ["Ga", 0.3333, 0.6667, 0.1097], ["Ga", 0.3333, 0.1667, 0.1097], ["Ga", 0.5, 0.5, 0.1097], ["Ga", 0.6667, 0.8333, 0.1097], ["Ga", 0.5, 0.0, 0.1097], ["Ga", 0.6667, 0.3333, 0.1097], ["Ga", 0.8333, 0.6667, 0.1097], ["Ga", 0.8333, 0.1667, 0.1097], ["N", 0.1667, 0.6667, 0.1232], ["N", 0.3333, 1.0, 0.1232], ["N", 0.1667, 0.1667, 0.1232], ["N", 0.3333, 0.5, 0.1232], ["N", 0.5, 0.8333, 0.1232], ["N", 0.5, 0.3333, 0.1232], ["N", 0.6667, 0.6667, 0.1232], ["N", 0.8333, 1.0, 0.1232], ["N", 0.6667, 0.1667, 0.1232], ["N", 0.8333, 0.5, 0.1232], ["N", 0.0, 0.8333, 0.1232], ["N", 1.0, 0.3333, 0.1232], ["Ga", 0.1667, 0.6667, 0.1645], ["Ga", 0.3333, 1.0, 0.1645], ["Ga", 0.1667, 0.1667, 0.1645], ["Ga", 0.3333, 0.5, 0.1645], ["Ga", 0.5, 0.8333, 0.1645], ["Ga", 0.5, 0.3333, 0.1645], ["Ga", 0.6667, 0.6667, 0.1645], ["Ga", 0.8333, 1.0, 0.1645], ["Ga", 0.6667, 0.1667, 0.1645], ["Ga", 0.8333, 0.5, 0.1645], ["Ga", 0.0, 0.8333, 0.1645], ["Ga", 1.0, 0.3333, 0.1645], ["N", 0.0, 0.5, 0.178], ["N", 0.1667, 0.8333, 0.178], ["N", 0.0, 0.0, 0.178], ["N", 0.1667, 0.3333, 0.178], ["N", 0.3333, 0.6667, 0.178], ["N", 0.3333, 0.1667, 0.178], ["N", 0.5, 0.5, 0.178], ["N", 0.6667, 0.8333, 0.178], ["N", 0.5, 0.0, 0.178], ["N", 0.6667, 0.3333, 0.178], ["N", 0.8333, 0.6667, 0.178], ["N", 0.8333, 0.1667, 0.178], ["Ga", 0.0, 0.5, 0.2194], ["Ga", 0.1667, 0.8333, 0.2194], ["Ga", 0.0, 0.0, 0.2194], ["Ga", 0.1667, 0.3333, 0.2194], ["Ga", 0.3333, 0.6667, 0.2194], ["Ga", 0.3333, 0.1667, 0.2194], ["Ga", 0.5, 0.5, 0.2194], ["Ga", 0.6667, 0.8333, 0.2194], ["Ga", 0.5, 0.0, 0.2194], ["Ga", 0.6667, 0.3333, 0.2194], ["Ga", 0.8333, 0.6667, 0.2194], ["Ga", 0.8333, 0.1667, 0.2194], ["N", 0.1667, 0.6667, 0.2329], ["N", 0.3333, 1.0, 0.2329], ["N", 0.1667, 0.1667, 0.2329], ["N", 0.3333, 0.5, 0.2329], ["N", 0.5, 0.8333, 0.2329], ["N", 0.5, 0.3333, 0.2329], ["N", 0.6667, 0.6667, 0.2329], ["N", 0.8333, 1.0, 0.2329], ["N", 0.6667, 0.1667, 0.2329], ["N", 0.8333, 0.5, 0.2329], ["N", 0.0, 0.8333, 0.2329], ["N", 1.0, 0.3333, 0.2329], ["H", 0.3333, 1.0, 0.2544], ["H", 0.1667, 0.1667, 0.2544], ["H", 0.3333, 0.5, 0.2544], ["H", 0.5, 0.8333, 0.2544], ["H", 0.6667, 0.6667, 0.2544], ["H", 0.6667, 0.1667, 0.2544], ["H", 0.8333, 0.5, 0.2544], ["H", 0.0, 0.8333, 0.2544], ["H", 1.0, 0.3333, 0.2544], ["Mg", 0.8519, 0.4996, 0.646], ["La", 0.6301, 0.3491, 0.7085], ["O", 0.7374, 0.9565, 0.7437], ["O", 0.931, 0.98, 0.9632], ["Mg", 0.6997, 0.4704, 0.7765], ["O", 0.6788, 0.8403, 0.631], ["La", 0.8695, 0.1476, 0.8307], ["O", 0.6894, 0.1777, 0.8553], ["O", 0.4373, 0.7014, 0.8076], ["O", 0.3509, 0.7012, 0.8654], ["La", 0.2186, 0.5099, 0.8317], ["O", 0.636, 0.3483, 0.96], ["O", 0.5029, 0.482, 0.6324], ["La", 0.9828, 0.757, 0.793], ["O", 0.7187, 0.9049, 0.8313], ["Mg", 0.022, 0.6554, 0.9406], ["O", 0.0754, 0.316, 0.8002], ["O", 0.8101, 0.2602, 0.9123], ["O", 0.0273, 0.3438, 0.8618], ["La", 0.9184, 0.2948, 0.6872], ["Mg", 0.4946, 0.8111, 0.6417], ["O", 0.8371, 0.662, 0.6335], ["La", 0.0952, 0.9731, 0.935], ["La", 0.3145, 0.9699, 0.6651], ["La", 0.3144, 0.7499, 0.7714], ["O", 0.0086, 0.4846, 0.6331], ["O", 0.3254, 0.0832, 0.7906], ["La", 0.8666, 0.8504, 0.8652], ["O", 0.5063, 0.9951, 0.7589], ["O", 0.8709, 0.6748, 0.9609], ["O", 0.4967, 0.9853, 0.6319], ["O", 0.6445, 0.4108, 0.8925], ["Mg", 0.5322, 0.7622, 0.8448], ["La", 0.4228, 0.6713, 0.9106], ["O", 0.6138, 0.6633, 0.8658], ["O", 0.1609, 0.8292, 0.6308], ["O", 0.2906, 0.1211, 0.9646], ["O", 0.3156, 0.3635, 0.834], ["La", 0.5504, 0.1604, 0.8109], ["O", 0.4299, 0.1842, 0.8522], ["O", 0.7718, 0.198, 0.7921], ["O", 0.8944, 0.2397, 0.734], ["O", 0.5429, 0.9995, 0.96], ["O", 0.5118, 0.7458, 0.6785], ["La", 0.7153, 0.6133, 0.9267], ["La", 0.8515, 0.3984, 0.8745], ["O", 0.214, 0.2223, 0.7432], ["La", 0.5065, 0.1399, 0.8912], ["O", 0.193, 0.3283, 0.9619], ["La", 0.3297, 0.4799, 0.7227], ["La", 0.7824, 0.0226, 0.9322], ["Mg", 0.6557, 0.1543, 0.6463], ["O", 0.1649, 0.3221, 0.6289], ["O", 0.8227, 0.1626, 0.6325], ["Mg", 0.3553, 0.872, 0.9467], ["La", 0.1853, 0.2181, 0.8741], ["O", 0.9702, 0.9623, 0.7775], ["La", 0.9766, 0.4146, 0.771], ["La", 0.0752, 0.3823, 0.9294], ["O", 0.3208, 0.1512, 0.6298], ["La", 0.9726, 0.0586, 0.7338], ["O", 0.3218, 0.8729, 0.7081], ["La", 0.0618, 0.6952, 0.7169], ["La", 0.1651, 0.7659, 0.8767], ["O", 0.6626, 0.7922, 0.9185], ["La", 0.1698, 0.1882, 0.6633], ["Mg", 0.4837, 0.3072, 0.6454], ["O", 0.9988, 0.9952, 0.6311], ["O", 0.5296, 0.5484, 0.96], ["Mg", 0.0035, 0.8327, 0.6466], ["O", 0.3297, 0.6816, 0.9564], ["O", 0.1191, 0.6152, 0.802], ["O", 0.3306, 0.6554, 0.629], ["O", 0.8855, 0.5608, 0.756], ["O", 0.0674, 0.572, 0.9051], ["O", 0.4649, 0.695, 0.745], ["La", 0.545, 0.8962, 0.7133], ["O", 0.8586, 0.4871, 0.6873], ["O", 0.5798, 0.2968, 0.7541], ["Mg", 0.8433, 0.0103, 0.646], ["O", 0.934, 0.0864, 0.683], ["O", 0.2911, 0.1422, 0.9062], ["O", 0.5413, 0.4993, 0.7015], ["O", 0.1724, 0.4002, 0.6837], ["Mg", 0.7826, 0.314, 0.9497], ["La", 0.6617, 0.8005, 0.7829], ["O", 0.3584, 0.8964, 0.9059], ["O", 0.6728, 0.3949, 0.8152], ["O", 0.4069, 0.207, 0.6829], ["O", 0.9754, 0.4812, 0.9607], ["O", 0.1529, 0.8368, 0.7554], ["O", 0.9919, 0.7572, 0.8444], ["O", 0.9729, 0.7662, 0.9061], ["O", 0.8589, 0.2001, 0.9641], ["O", 0.6661, 0.3298, 0.6334], ["O", 0.162, 0.5624, 0.7387], ["La", 0.34, 0.0697, 0.7439], ["O", 0.1692, 0.8243, 0.96], ["Mg", 0.1848, 0.4914, 0.646], ["La", 0.1787, 0.1721, 0.7986], ["La", 0.5505, 0.4464, 0.8478], ["O", 0.2951, 0.4253, 0.9062], ["O", 0.6575, 0.1481, 0.6877], ["O", 0.9727, 0.056, 0.9016], ["Mg", 0.7147, 0.1165, 0.7559], ["La", 0.3908, 0.3228, 0.9411], ["La", 0.638, 0.646, 0.6644], ["O", 0.7332, 0.6515, 0.79], ["O", 0.0355, 0.064, 0.84], ["O", 0.0769, 0.8849, 0.6852]]}, "definitions": "The barrier for holes is the channel's valence edge less the insulator's, and that for electrons is the insulator's conduction edge less the channel's. By our own rule, the glass's valence edge passes over one filled level for every 20 anions, which in oxides usually puts it 0.2 to 0.7 eV under the highest, and with nitrogen can put it further. Its conduction edge passes over up to as many empty levels that are spread over fewer than ten atoms.", "run_times": ["r²SCAN and HSE06 on the channel's crystal (4 atoms): 11 s on 16 vCPUs (Intel Xeon).", "melt, quench and vibrations of the glass with PET-MAD, 6 runs (101 atoms): 1,826 to 1,907 s each on 4 vCPUs (AMD EPYC).", "r²SCAN relaxation of the glass in the DFT code, 6 runs (101 atoms): 114 to 884 s each on 16 vCPUs (AMD EPYC, Intel Xeon).", "levels of the glass in the DFT code, once with HSE06 and twice with dielectric-dependent PBE0, 6 runs (101 atoms): 288 to 979 s each on 16 vCPUs (AMD EPYC, Intel Xeon).", "melt and quench of the insulator on the channel with PET-MAD, 10 runs (278 atoms): 1,126 to 1,823 s each on 16 vCPUs (AMD EPYC, Intel Xeon).", "r²SCAN relaxation of the stack in the DFT code, 10 runs (368 atoms): 486 to 1,541 s each on 16 vCPUs (Intel Xeon)."]}